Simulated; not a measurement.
{"formula": "SrBiFeTiO6", "space_group": "R3", "property": "band gap", "method": {"name": "HSE06, without phonons or spin–orbit coupling, but for the values that name the coupling", "program": "dft", "known_error": "In our tests on 44 magnetic insulators of 3d metals, HSE06 missed the measured gap, mostly an edge of absorption, by 0.7 eV on average, and was usually too wide."}, "notes": ["Whether the gap is direct is judged in the zone of the magnetic cell, which is twice as large as the crystal's primitive cell and folds its bands.", "Excitations within a partly filled d shell can absorb light far below this gap.", "That is with the moments along c, and is only an estimate, since a magnet's band edges may be other states in the two methods.", "The remaining notes are on the crystal's structure and ground state.", "r²SCAN+U can choose the wrong magnetic order, or give one to a crystal that really has none."], "structure": {"cell": {"a": 5.59, "c": 13.739}, "sites": [["Sr", "3a", 0, 0, 0], ["Bi", "3a", 0, 0, 0.475], ["Fe", "3a", 0, 0, 0.7575], ["Ti", "3a", 0, 0, 0.2496], ["O", "9b", 0.0209, 0.558, 0.0221], ["O", "9b", 0.1142, 0.3377, 0.8492]], "relaxed_in": "r²SCAN+U (U = 2.5 eV on Fe and 1.4 eV on Ti)", "starting_structure": "a calculated one from the Materials Project"}, "values": {"band_gap_eV": 3.63, "gap_type": "direct", "least_direct_gap_eV": 3.63, "band_gap_with_spin_orbit_eV": 3.55, "sizes_of_the_largest_moments_within_atomic_spheres_μB": {"Fe": 4.01, "O": 0.11}}, "ground_state": {"method": "r²SCAN+U", "program": "dft", "energy_above_hull_meV_per_atom": 21, "band_gap_eV": 2.71, "band_gap_with_spin_orbit_eV": 2.63, "magnetic_order": "antiferromagnetic"}, "notes_on_the_results": {"notes": ["The gap with spin–orbit coupling is HSE06's, less the 0.08 eV that the coupling takes from the gap in r²SCAN+U on this structure."]}, "run_times": {"this_property": ["HSE06 single point with band energies (20 atoms, 32 k-points, bands at 5 k-points, spin-polarised): 92 s on 16 vCPUs (AMD EPYC)."]}}